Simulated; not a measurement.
{"formula": "Ti3NiIr2In2Ga", "space_group": "Amm2", "property": "relaxed structure and formation energy", "method": {"name": "r²SCAN", "program": "dft", "known_error": "On alloys and other crystals with few anions or none in our tests, it missed measured formation enthalpies by 0.05 eV per atom and volumes by 1.5% on average. Its competing phases and elements may have used any of our builds. Put on one zero, their energies agreed within 0.13 meV per atom in nine of ten, but about one magnetic run in fifty ended in another state."}, "notes": ["A learned potential took the relaxation's first steps, and DFT finished it. No distortion of lower symmetry was looked for, except any that an order of spins or orbitals brings, so the crystal may be unstable against one.", "The values with spin–orbit coupling rest on a further run, with no atom moved. All the others leave it out.", "The hull is built from a list of measured and predicted phases of these elements, in the same method. Most of those were relaxed by a learned potential and then loosely by DFT, which in a few left the potential's cell as it was.", "In our tests the cohesive energies of 22 transition metals missed by 0.4 eV per atom on average, and a compound carries its elements' errors in proportion.", "The states at the Fermi level are averaged over about 0.1 eV.", "A label such as Ti1 counts that element's sites, in the structure's order.", "Our list of phases has no other structure of this formula, so none was compared."], "values": {"formation_energy_eV_per_atom": -0.645, "energy_above_hull_meV_per_atom": 16, "cohesive_energy_eV_per_atom": 5.16, "band_gap_eV": 0.0, "states_at_fermi_level_per_eV_per_atom": 0.22, "unenhanced_sommerfeld_coefficient_mJ_per_K2_per_mol_of_atoms": 0.51, "density_g_per_cm3": 10.31, "volume_Å3_per_atom": 15.86, "magnetic_order": "none", "formation_energy_with_spin_orbit_eV_per_atom": -0.644, "band_gap_with_spin_orbit_eV": 0.0, "states_at_fermi_level_with_spin_orbit_per_eV_per_atom": 0.24, "dimensions_of_bonding": 3, "is_polar": true, "nearest_neighbours_Å": {"Ni–Ga": 2.36, "Ni–In": 2.57, "Ir–Ga": 2.63, "Ti–Ir": 2.67}, "neighbours": {"Ti1": "4 Ir at 2.68 Å, 2 Ga at 2.77 Å, 4 In at 3.03 Å, 2 Ti at 3.06 Å and 1 Ni at 3.27 Å", "Ti2": "4 Ir (2 at 2.67 and 2 at 2.82 Å), 1 Ni at 2.72 Å, 2 Ga at 2.91 Å, 4 In (2 at 2.98 and 2 at 3.02 Å) and 2 Ti at 3.06 Å", "Ni": "2 Ga at 2.36 Å, 4 In at 2.57 Å, 3 Ti (2 at 2.72 and 1 at 3.27 Å) and 2 Ni at 3.06 Å", "Ir": "1 Ga at 2.63 Å, 6 Ti (2 at 2.67, 2 at 2.68 and 2 at 2.82 Å), 2 In at 2.75 and 2.77 Å and 2 Ir at 3.06 Å", "In": "2 Ni at 2.57 Å, 2 Ir at 2.75 and 2.77 Å, 6 Ti (2 at 2.98, 2 at 3.02 and 2 at 3.03 Å) and 2 In at 3.06 Å", "Ga": "2 Ni at 2.36 Å (81° apart), 2 Ir at 2.63 Å, 6 Ti (2 at 2.77 and 4 at 2.91 Å) and 2 Ga at 3.06 Å"}, "shortest_distances_of_other_pairs_Å": {"In–Ga": 3.46}, "lowest_mixture_of_other_formulas": [{"formula": "Ti3Ir2In3", "space_group": "P-62m", "share_of_atoms": 0.461, "formation_energy_eV_per_atom": -0.617, "structure_is_by_analogy": true}, {"formula": "Ti3NiIr2Ga3", "space_group": "P-62m", "share_of_atoms": 0.259, "formation_energy_eV_per_atom": -0.806, "structure_is_from": "OQMD"}, {"formula": "TiIr", "space_group": "Cmmm", "share_of_atoms": 0.099, "formation_energy_eV_per_atom": -0.957, "structure_is_from": "OQMD"}, {"formula": "Ni2TiGa", "space_group": "Fm-3m", "share_of_atoms": 0.099, "formation_energy_eV_per_atom": -0.555, "structure_is_from": "the Materials Project"}, {"formula": "Ni2In3", "space_group": "P-3m1", "share_of_atoms": 0.082, "formation_energy_eV_per_atom": -0.223, "structure_is_from": "the Materials Project"}], "energy_above_that_mixture_meV_per_atom": 16}, "structure": {"cell": {"a": 3.057, "b": 12.639, "c": 7.386}, "sites": [["Ti", "2a", 0, 0, 0], ["Ti", "4d", 0, 0.1912, 0.389], ["Ni", "2a", 0, 0, 0.5569], ["Ir", "4e", 0.5, 0.1652, 0.0962], ["In", "4e", 0.5, 0.1304, 0.7256], ["Ga", "2b", 0.5, 0, 0.3132]], "relaxed_in": "r²SCAN", "before_relaxation": {"source": "a calculated one from the Open Quantum Materials Database", "space_group": "Amm2", "cell": {"a": 3.061, "b": 12.757, "c": 7.434}, "sites": [["Ti", "2a", 0, 0, 0], ["Ti", "4d", 0, 0.1899, 0.3892], ["Ni", "2a", 0, 0, 0.5595], ["Ir", "4e", 0.5, 0.1646, 0.0972], ["In", "4e", 0.5, 0.1319, 0.7272], ["Ga", "2b", 0.5, 0, 0.3133]]}}, "notes_on_the_results": {"notes": ["The formation energy is relative to ω-Ti (lower in r²SCAN than its usual form), ferromagnetic fcc Ni, fcc Ir, tetragonal In and α-Ga.", "No lower state came from starting with parallel spins."]}, "run_times": {"relaxation_and_ground_state": ["The learned potential PET-OMat, first guess at the structure, which DFT may not use (9 atoms): 10 s on 4 vCPUs (AMD EPYC).", "r²SCAN single point, 5 runs (9 atoms): from 12 s (210 k-points, light settings) to 35 s (624 k-points) on 4 vCPUs (AMD EPYC), summing to 2.0 min.", "r²SCAN relaxation (9 atoms, 240 k-points, 5 steps): 18 s on 16 vCPUs (Intel Xeon).", "r²SCAN single point with band energies (9 atoms, 320 k-points, bands at 259 k-points): 18 s on 16 vCPUs (AMD EPYC).", "r²SCAN single point with density of states (9 atoms, 150 k-points, 1,200-point k-mesh for the density of states): 16 s on 16 vCPUs (AMD EPYC).", "r²SCAN+SOC single point with density of states (9 atoms, 150 k-points, 1,200-point k-mesh for the density of states): 40 s on 16 vCPUs (AMD EPYC).", "Together these used 33 vCPU-minutes."]}}